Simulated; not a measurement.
{"formula": "Tl2Te2Se3", "space_group": "C2/m", "property": "relaxed structure and formation energy", "method": {"name": "r²SCAN+rVV10", "program": "our DFT code", "known_error": "On layered crystals in our tests, it missed measured formation enthalpies by 0.08 eV per atom and volumes by 1.9% on average. Its competing phases and elements may have used any of our builds. Put on one zero, their energies agreed within 0.13 meV per atom in nine of ten, but about one magnetic run in fifty ended in another state."}, "notes": ["The values with spin–orbit coupling rest on a further run, with no atom moved. All the others leave it out. In our tests on six compounds, our DFT code and VASP differed by 0.01 eV per atom on average in the coupling's effect on the formation energy.", "The hull is built from a list of measured and predicted phases of these elements, in the same method. Most of those were relaxed by a learned potential and then loosely by DFT, which in a few left the potential's cell as it was.", "Without spin–orbit coupling, which lowers free atoms of Tl, Pb, Bi and Po, the cohesive energy is too high.", "The states at the Fermi level are averaged over about 0.1 eV.", "A label such as Se1 counts that element's sites, in the structure's order.", "The formation energy is relative to hcp Tl, trigonal Te and trigonal Se.", "Our list of phases has no other structure of this formula, so none was compared."], "structure": {"cell": {"a": 13.952, "b": 4.843, "c": 6.403, "beta": 91.16}, "sites": [["Tl", "4i", 0.3946, 0, 0.2195], ["Te", "4i", 0.1357, 0, 0.3286], ["Se", "2a", 0, 0, 0], ["Se", "4i", 0.2965, 0, 0.7631]], "relaxed_in": "r²SCAN+rVV10", "before_relaxation": {"source": "a calculated one from the Alexandria database", "space_group": "C2/m", "cell": {"a": 14.436, "b": 4.931, "c": 6.58, "beta": 93.93}, "sites": [["Tl", "4i", 0.3916, 0, 0.2031], ["Te", "4i", 0.1382, 0, 0.3279], ["Se", "2a", 0, 0, 0], ["Se", "4i", 0.2969, 0, 0.7467]]}}, "values": {"formation_energy_eV_per_atom": -0.158, "energy_above_hull_meV_per_atom": 73, "cohesive_energy_eV_per_atom": 2.7, "band_gap_eV": 0.0, "states_at_fermi_level_per_eV_per_atom": 0.3, "unenhanced_sommerfeld_coefficient_mJ_per_K2_per_mol_of_atoms": 0.71, "density_g_per_cm3": 6.92, "volume_Å3_per_atom": 30.9, "magnetic_order": "none", "formation_energy_with_spin_orbit_eV_per_atom": -0.122, "band_gap_with_spin_orbit_eV": 0.0, "states_at_fermi_level_with_spin_orbit_per_eV_per_atom": 0.3, "dimensions_of_bonding": 2, "is_polar": false, "nearest_neighbours_Å": {"Te–Se": 2.67, "Tl–Se": 3.18}, "neighbours": {"Tl": "6 Se (3 at 3.18 to 3.20 and 3 at 3.61 to 3.77 Å) and 3 Te (1 at 3.69 and 2 at 3.80 Å) [4 more Te at 4.19 to 4.28 Å]", "Te": "3 Se (2 at 2.67 and 1 at 2.80 Å) and 3 Tl (1 at 3.69 and 2 at 3.80 Å)", "Se1": "2 Te at 2.80 Å (180° apart) and 4 Tl at 3.18 Å", "Se2": "2 Te at 2.67 Å (130° apart) and 4 Tl (1 at 3.20, 2 at 3.61 and 1 at 3.77 Å)"}, "lowest_mixture_of_other_formulas": [{"formula": "Tl2TeSe3", "space_group": "P-1", "share_of_atoms": 0.857, "formation_energy_eV_per_atom": -0.27, "structure_is_by_analogy": true}, {"formula": "Te", "share_of_atoms": 0.143}], "energy_above_that_mixture_meV_per_atom": 73}, "notes_on_the_results": {"notes": ["DFT reaches this structure both by itself and after a learned potential has taken the relaxation's first steps. No distortion of lower symmetry was looked for, except any that an order of spins or orbitals brings, so the crystal may be unstable against one.", "Through its 6 Se, Tl shares edges with 7 Tl and 3 Te, and corners with 4 Tl (Tl–Se–Tl 133 to 180°) and 6 Te. Through its 3 Se, Te shares edges with 3 Tl, and corners with 6 Tl and 3 Te (Te–Se–Te 130 to 180°).", "The strongest bonds, judged by their lengths, form layers, and the shortest contact between those is Te–Se at 3.54 Å.", "No moments survive from a start with parallel spins."]}, "run_times": {"relaxation_and_ground_state": ["The learned potential PET-MAD, first guess at the structure, which DFT may not use (7 atoms): 14 s on 4 vCPUs (AMD EPYC).", "Our DFT code, r²SCAN+rVV10 single point, 3 runs (7 atoms): from 14 s (144 k-points, light settings) to 20 s (50 k-points, spin-polarised) on 4 vCPUs (Intel Xeon), summing to 51 s.", "Our DFT code, r²SCAN+rVV10 single point (7 atoms, 144 k-points, spin-polarised, light settings): 6 s on 16 vCPUs (Intel Xeon).", "Our DFT code, r²SCAN+rVV10 relaxation, 7 runs (7 atoms): from 9 s (192 k-points, 2 steps) to 56 s (432 k-points, 10 steps) on 16 vCPUs (Intel Xeon), summing to 3.1 min.", "Our DFT code, r²SCAN+rVV10 single point with band energies (7 atoms, 216 k-points, bands at 316 k-points): 13 s on 16 vCPUs (Intel Xeon).", "Our DFT code, r²SCAN+rVV10 single point with density of states (7 atoms, 100 k-points, 800-point k-mesh for the density of states): 10 s on 16 vCPUs (Intel Xeon).", "Our DFT code, r²SCAN+rVV10+SOC single point with density of states (7 atoms, 100 k-points, 800-point k-mesh for the density of states): 33 s on 16 vCPUs (Intel Xeon).", "Together these used 71 vCPU-minutes."]}}